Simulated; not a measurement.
{"formula": "Mg2GaSbN4", "space_group": "Pmn2_1", "property": "Mössbauer parameters", "of": {"nucleus": "121Sb"}, "method": {"name": "r²SCAN", "program": "dft", "known_error": "In our tests its isomer shifts missed 16 measured ones by 0.5 mm/s on average, and its quadrupole couplings missed 83 measured ones of various elements, three of them Sb's, by 10% in the median."}, "notes": ["The parameters are for atoms at rest. Velocities are for the γ ray of 37.13 keV. The coupling is eQVzz, for the ground level's tabulated quadrupole moment Q of −543 mb (Stone, IAEA, INDC(NDS)-0833, 2021).", "The isomer shift is against InSb, from the density at the nucleus by a straight line that is fitted to the measured shifts of 16 sites. In our tests that line put InSb itself at +0.47 mm/s, and not at zero. How well it ranks similar crystals hasn't been tested.", "Spin–orbit coupling is left out, which can move the gradients at and beside Sb. In our tests it moved some heavy elements' by next to nothing, and Bi's in Bi₂Se₃ by over half.", "Where the asymmetry is near 1, the signs and Vzz's axis say little.", "The remaining notes are on the crystal's structure and ground state.", "The gap in r²SCAN is typically 20 to 30% too narrow, by our tests."], "structure": {"cell": {"a": 6.55, "b": 5.872, "c": 5.339}, "sites": [["Mg", "4b", 0.2497, 0.1658, 0], ["Ga", "2a", 0, 0.3377, 0.4948], ["Sb", "2a", 0, 0.6579, 0.9945], ["N", "2a", 0, 0.3436, 0.1298], ["N", "2a", 0, 0.6499, 0.6211], ["N", "4b", 0.2482, 0.1757, 0.6062]], "relaxed_in": "r²SCAN", "starting_structure": "a calculated one from the Alexandria database"}, "values": {"sites": {"Sb": {"isomer_shift_mm_per_s": 4.65, "quadrupole_coupling_mm_per_s": -1.21, "Vzz_1e21_V_per_m2": 2.76, "asymmetry": 0.82, "Vzz_axis": "at 65° to its shortest bond (to N)"}}}, "ground_state": {"method": "r²SCAN", "program": "dft", "energy_above_hull_meV_per_atom": 3, "magnetic_order": "none"}, "notes_on_the_results": {"notes": ["By Löwdin's projections, Sb's valence shell holds 1.13 s and 2.16 p electrons, of which the p orbital along the axis of Vzz holds 0.71 electrons, and the two across it 0.72 each on average. These counts move charge from anions to cations, so they compare only between sites with like neighbours, and to about 0.03 electron. In our tests an imbalance of under 0.2 electron followed the gradient poorly. In a few test crystals an s electron was worth about −19 mm/s of shift, and a p electron +1."]}, "run_times": {"this_property": ["r²SCAN single point with electric field gradients (16 atoms, 200 k-points): 16 s on 4 vCPUs (AMD EPYC).", "r²SCAN single point (16 atoms, 200 k-points): 25 s on 4 vCPUs (AMD EPYC).", "Together these used 2.7 vCPU-minutes."]}}